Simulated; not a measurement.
{"formula": "Nd2Ti2O5S2", "space_group": "I4/mmm", "property": "point defect", "of": {"defect": "Fe on Ti's site"}, "method": {"name": "r²SCAN supercell at one k-point, searched from several starting structures in PBEsol, corrected for its size, and set against HSE06's band edges", "program": "VASP 6.6.1, with our DFT code for the band edges and the permittivity, and pydefect 0.10.1 for the correction", "known_error": "Twenty-nine levels of Ti to Cu, nearly all in tetrahedral semiconductors, were 0.2 eV from measured ones on average, but both in gaps of over 3.5 eV were 0.8 too high; formation energies were 0.5 eV off for Schottky and Frenkel pairs, nearly all in halides, and a like calculation of neutral oxygen vacancies was 0.8 eV off."}, "notes": ["Charges from +2 to −4 were calculated, in a supercell of 99 atoms whose images lie 11.5 Å apart. There, at one mean-value k-point, away from Γ, VASP relaxed 37 defect structures with PBEsol, and then, with r²SCAN, the best at each charge that the defect held. A relaxation stops, often at its first step in the second functional, once it is predicted to gain under 4 meV more in the first or 8 meV in the second, and that gain is counted. One that runs out of steps may have up to 50 meV left. The size correction (after Kumagai and Oba) uses a static permittivity of 24 to 117 by axis.", "Aligned by the mean electrostatic potential, HSE06's valence-band top lies 0.37 eV below r²SCAN's, and its conduction-band bottom 0.45 eV above r²SCAN's, whose gap is 1.20 eV with the supercell's settings. The 4f electrons of Nd are held in the core, so any band edge, level or trapping that they would bring is left out. Unless it is said below, a deep level stays put while those edges move, so its depth changes by that edge's shift.", "Only the nearest neighbours are listed, so longer bonds may be left out.", "The remaining notes are on the crystal's structure and ground state.", "Nd is calculated as trivalent, with its 4f electrons held in the core, so their moment and levels are left out. Its PAW file is pslibrary's, regenerated with an added f projector that was set by agreement with VASP.", "The gap in r²SCAN is typically 20 to 30% too narrow, by our tests."], "caution": "Some of these results are doubtful; see the notes after them.", "values": {"host_band_gap_eV": 2.03, "stable_charges": [0, -1, -2], "further_charges_may_be_stable": true, "transition_levels": [{"charges": "0/-1", "above_valence_band_eV": null, "below_conduction_band_eV": null}, {"charges": "-1/-2", "above_valence_band_eV": 1.5, "below_conduction_band_eV": 0.52}], "formation_energy_with_fermi_level_at_valence_band_top_eV": {"0": null, "-1": 2.2, "-2": 3.7}, "formation_energy_with_fermi_level_in_mid_gap_eV": 1.19, "growth_for_these_energies": {"favours_the_defect": "most", "chemical_potentials_from_elements_at_0_K_eV": {"Fe": -1.46, "Ti": -5.3}, "in_equilibrium_with": ["solid FeS₂ from the Materials Project", "solid Nd₂O₂S from the Materials Project", "solid Nd₂Ti₂O₇ from the Materials Project"]}, "unpaired_electrons": {"-1": 5, "-2": 4}, "capture_of_a_carrier": {"charge_before": -2, "captures": "hole", "zero_phonon_line_eV": 1.5, "relaxation_energy_eV": 0.45, "mean_phonon_energy_meV": 82, "huang_rhys_factor": 5.5, "classical_barrier_to_nonradiative_capture_eV": 0.62, "emission_peak_if_radiative_eV": 1.06, "emission_width_at_300_K_eV": 0.47}}, "structure": {"cell": {"a": 3.847, "c": 23.306}, "sites": [["Nd", "4e", 0, 0, 0.3349], ["Ti", "4e", 0, 0, 0.0769], ["O", "2a", 0, 0, 0], ["O", "8g", 0, 0.5, 0.0958], ["S", "4e", 0, 0, 0.2032]], "relaxed_in": "r²SCAN", "starting_structure": "a measured one from the Crystallography Open Database"}, "ground_state": {"method": "r²SCAN", "program": "our DFT code", "energy_above_hull_meV_per_atom": 0, "magnetic_order_without_4f_moments": "none"}, "notes_on_the_results": {"notes": ["The level (0/−1) isn't given: a further hole may well be held like the one before it, but this method can't show how deeply. It isn't known whether the defect can turn positive.", "At a charge of −2, with four unpaired electrons and 84% of the atoms' spin on one Fe, it has 5 O at 1.87 to 2.07 Å, where Ti had 5 O at 1.79 to 1.97 Å. At a charge of −1, with five unpaired electrons and 84% of the atoms' spin on one Fe, it has 5 O at 1.85 to 2.03 Å, where Ti had 5 O at 1.79 to 1.97 Å.", "At a charge of −2 the defect can capture a hole from the valence-band top, which frees 1.50 eV. The atoms then move, by 0.9 amu^½ Å in mass-weighted distance, and give 0.45 eV to phonons, so the emission peaks at 1.06 eV. Of that relaxation, 0.23 eV is the correction for the cell's size, mostly for the ions' polarisation beyond it. The motion and its forces are only those within the cell. By the forces that set off that motion, the phonons' mean energy is 82 meV, and so the Huang–Rhys factor is 5.5. That makes the band 0.45 eV wide at half its height in the cold, and 0.47 eV at 300 K. The two states' parabolas cross 0.62 eV up, which is the classical barrier to capture without light. Any error in HSE06's gap passes into these energies. Stiff modes rule the phonons' mean energy, so the Huang–Rhys factor is a lower bound. This isn't the light of a transition within Fe's own d or f shells, which wasn't calculated. In our tests in GaN, this method's emission peaks were 0.15 to 0.9 eV too low.", "At a charge of 0 at least one starting structure didn't settle, or rearranged the whole cell, and is left out. Where Fe has a partly filled d or f shell, its levels are less sure, since r²SCAN misplaces such a shell. At a charge of 0 a state with four unpaired electrons lay lowest in PBEsol, but had some of its charge in a band. So the one that was kept, with two unpaired electrons, may be an excited state, and that charge more stable than it seems.", "These further numbers aren't settled. By r²SCAN's own states, at +2, +1, 0, −1 and −2, (0/−1) lies 0.89 eV inside the valence band.", "These numbers aren't settled, and are only for information. With the Fermi level at the valence-band top, the formation energy came out at 2.20 eV or less at a charge of 0. A bound isn't a run's energy, but that of the next charge with a weakly bound carrier added.", "With the Fermi level at the valence-band top, the formation energy is 6.16 eV at a charge of +2 and 6.14 eV at +1. By these runs those charges are never stable, and in a larger cell the defect may not keep them.", "O₂ is taken as no richer than at 1000 K and 1 bar, and all else is at 0 K. With the Fermi level less than 0.18 eV below the conduction-band bottom its energy is below zero, so it would form until it had pushed the Fermi level back."]}, "run_times": {"this_property": ["Our DFT code, r²SCAN single point (11 atoms, 49 k-points): 8 s on 4 vCPUs (Intel Xeon).", "Our DFT code, HSE06 single point with band energies (11 atoms, 147 k-points, bands at 2 k-points): 2.1 min on 16 vCPUs (Intel Xeon).", "Our DFT code, r²SCAN single point with band energies (11 atoms, 144 k-points, bands at 4 k-points): 9 s on 4 vCPUs (Intel Xeon).", "Our DFT code, r²SCAN DFPT Γ-point phonons, permittivity and Born charges with their ground state (11 atoms, 128 k-points, 512-point k-mesh for the field's response in a reduced basis, 1,536-point k-mesh for the sum of the electric susceptibility): 11 min on 16 vCPUs (AMD EPYC).", "pydefect, finite-size charge corrections, 39 runs: 2 to 6 s each on 4 vCPUs, summing to 1.9 min.", "Its runs, timed or not, include those on the perfect crystal, and any on an element, but not those behind its hull of competing phases."]}}